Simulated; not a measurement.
{"formula": "MgAg12Zn6", "space_group": "R-3", "property": "electric field gradients and quadrupole couplings", "method": {"name": "r²SCAN", "program": "dft", "known_error": "In our tests on 74 crystals, 83 quadrupole couplings of various elements lay typically 10% from the measured ones, and within 25% four times in five, though small ones can be far off."}, "notes": ["The gradients are for atoms at rest. Vzz is the tensor's principal value of largest size. A coupling is the size of eQVzz/h, for the isotope's tabulated quadrupole moment Q (Stone, IAEA, INDC(NDS)-0833, 2021). A site's number counts its element's sites in the structure's order."], "caution": "Some of these results are doubtful; see the notes after them.", "values": {"sites": {"Mg": {"Vzz_1e21_V_per_m2": 0.0}, "Ag1": {"Vzz_1e21_V_per_m2": -2.88, "asymmetry": 0.89}, "Ag2": {"Vzz_1e21_V_per_m2": 1.62, "asymmetry": 0.92}, "Zn": {"Vzz_1e21_V_per_m2": -0.89, "asymmetry": 0.55, "Vzz_axis": "at 29° to its shortest bond (to Ag)", "isotope": "67Zn", "quadrupole_coupling_size_MHz": 2.61, "highest_NQR_line_MHz": 0.744}}}, "structure": {"cell": {"a": 12.4, "c": 6.965}, "sites": [["Mg", "3a", 0, 0, 0], ["Ag", "18f", 0.0103, 0.1394, 0.6638], ["Ag", "18f", 0.0654, 0.5625, 0.6711], ["Zn", "18f", 0.0325, 0.2793, 0.3251]], "relaxed_in": "r²SCAN", "starting_structure": "a calculated one from the Alexandria database"}, "ground_state": {"method": "r²SCAN", "program": "dft", "energy_above_hull_meV_per_atom": 20, "magnetic_order": "none"}, "notes_on_the_results": {"notes": ["At Zn, a coarser mesh of k-points changes the gradient by 8%.", "At Mg, Vzz is under 0.005 in size, and is counted as zero.", "At Ag1 and Ag2, a coarser mesh of k-points may change the gradient by up to a quarter, or by 0.04 × 10²¹ V/m² where it is small.", "Where the asymmetry is near 1, Vzz's sign and axis say little."]}, "run_times": {"this_property": ["r²SCAN single point with electric field gradients, 2 runs (19 atoms): 24 s (7×7×7 k-mesh) and 40 s (625 k-points) on 16 vCPUs (Intel Xeon)."]}}